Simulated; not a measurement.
{"formula": "Na2BaTiO4", "space_group": "I-42m", "property": "spin–orbit splittings at the band edges", "method": {"name": "r²SCAN with spin–orbit coupling", "program": "dft", "known_error": "In our tests on 11 semiconductors with no atom heavier than tellurium, r²SCAN's split-off energies were typically 5% under the measured ones (in Carrier and Wei, arXiv:cond-mat/0403409), while its gaps are usually too narrow, and its spin splittings have had only one test against measurement (Sakano et al., arXiv:1205.3005)."}, "notes": ["The bands, and so the gap, were made self-consistent with spin–orbit coupling, with no atom moved.", "Coordinates of k are in the reciprocal axes of the conventional cell.", "The remaining notes are on the crystal's structure and ground state.", "In a wide-gap oxide of Ti, V, Nb, Ta, Mo or W, the gap in r²SCAN is typically 0 to 15% below the measured edge of absorption, by our tests."], "values": {"r²SCAN_gap_without_the_coupling_eV": 4.77, "r²SCAN_gap_with_the_coupling_eV": 4.78, "valence_top_at": "zone-boundary point k = (0, 0, 1)", "conduction_bottom_at": "Γ", "valence_spin_splitting_meV": 0, "valence_spin_splitting_coefficient_α_eV_Å": "under 0.05", "conduction_spin_splitting_meV": 0, "conduction_spin_splitting_coefficient_α_eV_Å": "under 0.05"}, "structure": {"cell": {"a": 5.813, "c": 7.174}, "sites": [["Na", "4d", 0, 0.5, 0.25], ["Ba", "2a", 0, 0, 0], ["Ti", "2b", 0, 0, 0.5], ["O", "8i", 0.1833, 0.1833, 0.3559]], "relaxed_in": "r²SCAN", "starting_structure": "a calculated one from the Alexandria database"}, "ground_state": {"method": "r²SCAN", "program": "dft", "energy_above_hull_meV_per_atom": 7, "magnetic_order": "none"}, "notes_on_the_results": {"notes": ["Without the coupling, the valence edge at the zone-boundary point k = (0, 0, 1) has three levels within 194 meV. With it, the second pair of levels there lies 191 meV lower than the first, and the third 197 meV lower. The closest fit to one threefold level has a split-off energy of 8.6 meV. That doesn't count as a value, since unrelated levels can fit so small an energy by chance.", "Without the coupling, the conduction edge isn't a threefold level that lies clear of the other bands, so it gets no split-off energy.", "Spins at the valence edge: the band's two branches lie within 1 meV of each other. Near the zone-boundary point k = (0, 0, 1) they have no splitting that is linear in k, or one with a coefficient under 0.05 eV Å. The fit gives about 0.010, which is too small to be resolved here.", "Spins at the conduction edge: the band's two branches lie within 1 meV of each other. Near Γ they have no splitting that is linear in k, or one with a coefficient under 0.05 eV Å. The fit gives about 0.006, which is too small to be resolved here."]}, "run_times": {"this_property": ["r²SCAN+SOC single point with band energies (8 atoms, 72 k-points, with a search for the band edges over many further k-points): 20 s on 16 vCPUs (AMD EPYC)."]}}